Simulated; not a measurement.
{"formula": "Sr2Ag6GaAl", "space_group": "C2/m", "property": "plasma frequency and Fermi velocity", "method": {"name": "r²SCAN", "program": "The DFT code and BoltzTraP2 26.3.1", "known_error": "In our tests on 28 metals, its plasma frequencies missed the measured ones by 13% in the median and were mostly too high, most of all in the magnets Fe and FeSn, at 1.7 and 2.6 times the measured."}, "notes": ["BoltzTraP2 interpolated the bands from 5116 irreducible k-points. The sums over the Fermi surface are at 300 K, without spin–orbit coupling. The plasma frequency is Drude's, unscreened. All electrons are taken to have one mean free path λ, which isn't calculated. Correlations that make electrons heavier are left out."], "structure": {"cell": {"a": 12.826, "b": 5.797, "c": 8.575, "beta": 131.77}, "sites": [["Sr", "4i", 0.2513, 0, 0.7002], ["Ag", "4i", 0.2503, 0, 0.1161], ["Ag", "8j", 0.0196, 0.2495, 0.7687], ["Ga", "2a", 0, 0, 0], ["Al", "2d", 0, 0.5, 0.5]], "relaxed_in": "r²SCAN", "starting_structure": "a calculated one from the Alexandria database"}, "values": {"plasma_frequency_eV": 3.75, "rms_fermi_velocity_1e5_m_per_s": 6.37, "resistivity_times_mean_free_path_1e-16_ohm_m2": 23.4, "lowest_plasma_frequency_eV": 3.63, "highest_plasma_frequency_eV": 3.86, "resistivity_times_mean_free_path_along_best_axis_1e-16_ohm_m2": 21.6, "resistivity_times_mean_free_path_along_worst_axis_1e-16_ohm_m2": 27.0}, "ground_state": {"method": "r²SCAN", "program": "dft", "energy_above_hull_meV_per_atom": 103, "magnetic_order": "none"}, "notes_on_the_results": {"notes": ["The plasma frequency is 3.86 eV at 12° from the normal to the ab plane, 3.76 at 12° from a and 3.63 along b, with a root mean square of 3.75. On their own k-mesh, these sums have 0.32 states per eV and atom at the Fermi level.", "The resistivity times λ is 21.6 × 10⁻¹⁶ Ω m² at 5° from the normal to the ab plane, 22.3 at 5° from a and 27.0 along b, with a harmonic mean of 23.4."]}, "run_times": {"this_property": ["r²SCAN single point with band energies, 14 runs (10 atoms, 180 k-points): from 18 s (bands at 861 k-points) to 75 s (bands at 1,023 k-points) on 16 vCPUs, summing to 10 min.", "BoltzTraP2, band interpolation and Boltzmann transport, 4 runs (10 atoms, 6 bands): from 7 s (95 irreducible k-points) to 22 s (1,721 irreducible k-points) on 4 vCPUs (AMD EPYC), summing to 48 s.", "BoltzTraP2, band interpolation and Boltzmann transport (10 atoms, 6 bands, 5,116 irreducible k-points): 61 s on 32 vCPUs (AMD EPYC).", "Together these used 3.4 vCPU-hours."]}}